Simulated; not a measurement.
{"formula": "YbAl3AmO7", "space_group": "Cmm2", "property": "plasma frequency and Fermi velocity", "method": {"name": "r²SCAN", "program": "The DFT code and BoltzTraP2 26.3.1", "known_error": "In our tests on 28 metals, its plasma frequencies missed the measured ones by 13% in the median and were mostly too high, most of all in the magnets Fe and FeSn, at 1.7 and 2.6 times the measured."}, "notes": ["BoltzTraP2 interpolated the bands from 301 irreducible k-points. The sums over the Fermi surface are at 300 K, without spin–orbit coupling. The plasma frequency is Drude's, unscreened. All electrons are taken to have one mean free path λ, which isn't calculated. Correlations that make electrons heavier are left out.", "In reality an actinide's 5f bands are much changed by spin–orbit coupling and by correlation, which are left out, so these figures are only a rough guide wherever those bands reach the Fermi level.", "These are the figures of the magnetic order that is given, and can change much with that order.", "The remaining notes are on the crystal's structure and ground state.", "Nearly all the compounds of Am from which the hull is built are copies of like elements' compounds, so a missing competing phase is likelier than usual.", "r²SCAN binds trivalent Yb too weakly, by about 0.6 eV for each Yb atom beyond its usual error, and divalent YbCl₂ by 0.4, in our tests against measurement. It also puts Yb's filled 4f levels too high, which narrows the gap of a compound of divalent Yb or closes it.", "A partly filled 5f shell has several states in r²SCAN, and a calculation can end in one that is up to 0.1 eV per atom above the lowest, with another gap and another ranking of the magnetic orders. In our tests against measurement, r²SCAN bound trivalent americium too weakly, by about 0.8 eV for each Am atom, and tetravalent by 0.4. So it can make americium divalent where it really isn't.", "The ground state's moments on americium are the spins alone, without the orbital moments that spin–orbit coupling brings. In trivalent americium, the usual kind, the orbital moment cancels the spin, so americium may really have no moment.", "r²SCAN can give a metal moments that are too large, or that the real one lacks, and can choose the wrong order."], "caution": "Some of these results are doubtful; see the notes after them.", "values": {"plasma_frequency_eV": 0.22, "rms_fermi_velocity_1e5_m_per_s": 0.14, "resistivity_times_mean_free_path_1e-16_ohm_m2": 151, "lowest_plasma_frequency_eV": 0.1, "highest_plasma_frequency_eV": 0.29, "resistivity_times_mean_free_path_along_best_axis_1e-16_ohm_m2": 96.6, "resistivity_times_mean_free_path_along_worst_axis_1e-16_ohm_m2": 579, "spin_polarisation_of_current_percent": 100}, "structure": {"cell": {"a": 10.876, "b": 11.07, "c": 5.124}, "sites": [["Yb", "4d", 0.1591, 0, 0], ["Al", "4c", 0.25, 0.25, 0.4734], ["Al", "4d", 0.3517, 0, 0.443], ["Al", "4e", 0, 0.1405, 0.5215], ["Am", "4e", 0, 0.3378, 0.9716], ["O", "2a", 0, 0, 0.6765], ["O", "2b", 0, 0.5, 0.3158], ["O", "4d", 0.3503, 0, 0.7808], ["O", "4e", 0, 0.1336, 0.1827], ["O", "8f", 0.1244, 0.2143, 0.6708], ["O", "8f", 0.2173, 0.3769, 0.2795]], "relaxed_in": "r²SCAN", "starting_structure": "a guess, made by putting other elements into another crystal's structure, with its cell estimated from like compounds, by learned potentials and a fit to DFT's volumes"}, "ground_state": {"method": "r²SCAN", "program": "dft", "energy_above_hull_meV_per_atom": 0, "magnetic_order": "ferromagnetic", "kind_of_order_is_decided_in_this_method": false}, "notes_on_the_results": {"notes": ["The plasma frequency is 0.29 eV along a, 0.23 along b and 0.10 along c, with a root mean square of 0.22.", "The resistivity times λ is 96.6 × 10⁻¹⁶ Ω m² along a, 129 along b and 579 along c, with a harmonic mean of 151.", "The mean plasma frequency is 0.22 eV for the majority spin and 0.00 eV for the minority spin, which add in squares. In these sums the two spins have 1.28 and 0.00 states per eV and atom. With one relaxation time, the current's spin polarisation is 100%, in favour of the majority spin.", "A plasma frequency under 0.2 eV may be mostly the k-mesh's noise.", "The remaining notes are on the crystal's structure and ground state.", "The magnetic order is undecided, since the lowest states are too close to rank with confidence.", "The ground state's Fermi level lies less than 0.1 eV above a gap of about 0.3 eV, with 2 electrons between them for every 24 atoms, and less than 0.1 eV below a gap of about 0.9 eV, with 2 holes between them for every 24 atoms. r²SCAN puts the filled 5f levels of americium too high and the empty ones too low, which can close a gap, and then makes its magnetic order unreliable. Such salts are usually insulators, so the real crystal may well have a gap."]}, "run_times": {"this_property": ["r²SCAN single point with band energies, 5 runs (24 atoms, 384 k-points, spin-polarised): from 4.0 min (bands at 52 k-points) to 12 min (bands at 320 k-points) on 16 vCPUs, summing to 38 min.", "BoltzTraP2, band interpolation and Boltzmann transport, 3 runs (24 atoms, 7 bands): from 2 s (52 irreducible k-points) to 4 s (120 irreducible k-points) on 4 vCPUs (AMD EPYC), summing to 9 s.", "Together these used 10 vCPU-hours."]}}